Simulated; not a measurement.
{"formula": "Sr6(Te2O6)(TeO3)2Br4", "space_group": "C2/m", "property": "relaxed structure and formation energy", "method": {"name": "r²SCAN", "program": "dft", "known_error": "On oxides and halides in our tests, it missed measured formation enthalpies by 0.07 eV per atom and volumes by 1% on average. Its competing phases and elements may have used any of our builds. Put on one zero, their energies agreed within 0.13 meV per atom in nine of ten, but about one magnetic run in fifty ended in another state."}, "notes": ["A learned potential took the relaxation's first steps, and DFT finished it. No distortion of lower symmetry was looked for, except any that an order of spins or orbitals brings, so the crystal may be unstable against one.", "The values with spin–orbit coupling rest on a further run, with no atom moved. All the others leave it out.", "The hull is built from a list of measured and predicted phases of these elements, in the same method. Most of those were relaxed by a learned potential and then loosely by DFT, which in a few left the potential's cell as it was.", "A label such as Sr1 counts that element's sites, in the structure's order.", "Our list of phases has no other structure of this formula, so none was compared.", "The gap in r²SCAN is typically 20 to 30% too narrow, by our tests."], "structure": {"cell": {"a": 16.952, "b": 5.713, "c": 11.195, "beta": 106.2}, "sites": [["Sr", "4i", 0.02, 0, 0.1861], ["Sr", "4i", 0.2562, 0, 0.2124], ["Sr", "4i", 0.3323, 0, 0.6068], ["Te", "4i", 0.1231, 0, 0.5712], ["Te", "4i", 0.3972, 0, 0.9442], ["Br", "4i", 0.1795, 0, 0.8996], ["Br", "4i", 0.468, 0, 0.2999], ["O", "4g", 0, 0.2862, 0], ["O", "4i", 0.1044, 0, 0.4], ["O", "8j", 0.1358, 0.27, 0.184], ["O", "8j", 0.2004, 0.2425, 0.6005]], "relaxed_in": "r²SCAN", "before_relaxation": {"source": "a guess, made by putting other elements into another crystal's structure, and relaxing or resizing it with learned potentials", "space_group": "C2/m", "cell": {"a": 16.979, "b": 5.712, "c": 11.152, "beta": 106}, "sites": [["Sr", "4i", 0.0189, 0, 0.1876], ["Sr", "4i", 0.2555, 0, 0.2115], ["Sr", "4i", 0.3333, 0, 0.6049], ["Te", "4i", 0.1242, 0, 0.5747], ["Te", "4i", 0.3974, 0, 0.9434], ["Br", "4i", 0.1804, 0, 0.9], ["Br", "4i", 0.4668, 0, 0.3017], ["O", "4g", 0, 0.2845, 0], ["O", "4i", 0.1028, 0, 0.4018], ["O", "8j", 0.1354, 0.2689, 0.1854], ["O", "8j", 0.2018, 0.2431, 0.601]]}}, "values": {"formation_energy_eV_per_atom": -2.241, "energy_above_hull_meV_per_atom": 0, "cohesive_energy_eV_per_atom": 4.52, "band_gap_eV": 4.14, "gap_is_direct": false, "least_direct_gap_eV": 4.26, "density_g_per_cm3": 4.94, "volume_Å3_per_atom": 20.02, "magnetic_order": "none", "formation_energy_with_spin_orbit_eV_per_atom": -2.232, "band_gap_with_spin_orbit_eV": 4.11, "least_direct_gap_with_spin_orbit_eV": 4.23, "dimensions_of_bonding": 3, "is_polar": false, "nearest_neighbours_Å": {"Te–O": 1.85, "Sr–O": 2.42, "Sr–Br": 3.25}, "neighbours": {"Sr1": "5 O (1 at 2.42, 2 at 2.50 and 2 at 2.59 Å) and 3 Br (1 at 3.25 and 2 at 3.35 Å) [SrO₅Br₃ square antiprism]", "Sr2": "4 O (2 at 2.50 and 2 at 2.51 Å) and 4 Br (1 at 3.38, 2 at 3.42 and 1 at 3.45 Å) [SrO₄Br₄ square antiprism]", "Sr3": "8 O (4 at 2.61, 2 at 2.67 and 2 at 3.06 Å) and 1 Br at 3.25 Å", "Te1": "3 O (1 at 1.85 and 2 at 1.87 Å) [TeO₃ trigonal pyramid]", "Te2": "4 O (2 at 1.91 and 2 at 2.08 Å)", "Br1 and Br2": "4 Sr at 3.25 to 3.45 Å", "O1": "2 Te at 2.08 Å (108° apart) and 2 Sr at 2.59 Å", "O2": "1 Te at 1.85 Å and 3 Sr (1 at 2.42 and 2 at 3.06 Å)", "O3 and O4": "1 Te at 1.87 to 1.91 Å and 3 Sr at 2.50 to 2.67 Å"}, "shortest_distances_of_other_pairs_Å": {"Sr–Te": 3.46, "Sr–Sr": 3.93}, "lowest_mixture_of_other_formulas": [{"formula": "Sr4Te3O8Br4", "space_group": "C2", "share_of_atoms": 0.731, "formation_energy_eV_per_atom": -2.112, "structure_is_by_analogy": true}, {"formula": "Sr3TeO6", "space_group": "P-1", "share_of_atoms": 0.256, "formation_energy_eV_per_atom": -2.558, "structure_is_from": "the Materials Project"}, {"formula": "Te", "share_of_atoms": 0.013}], "energy_above_that_mixture_meV_per_atom": -42}, "notes_on_the_results": {"notes": ["Through its 3 Br and 5 O, Sr1 shares faces with 2 Sr, edges with 4 Sr and 2 Te, and corners with 3 Sr and 3 Te. Through its 4 Br and 4 O, Sr2 shares edges with 8 Sr, and corners with 4 Sr and 4 Te. Through its 1 Br and 8 O, Sr3 shares faces with 2 Sr, edges with 5 Sr and 4 Te, and corners with 3 Sr. Through its 3 O, Te1 shares edges with 3 Sr, and corners with 3 Sr. Through its 4 O, Te2 shares edges with 3 Sr and 1 Te, and corners with 4 Sr.", "The formation energy is relative to fcc Sr (ferromagnetic in r²SCAN, unlike the real metal; the moments lower that metal by about 8 meV per Sr atom), trigonal Te, solid Br₂ and O₂ molecules.", "The relaxed crystal is itself among the listed phases, one built by analogy with a form of Pb₃Te₂Br₂O₆.", "No moments survive from a start with parallel spins.", "The band gap is indirect, from the zone-boundary point k = (0.5, 0.5, 0) to the zone-boundary point k = (1, 0, −0.5). The least direct gap lies at a point near k = (1, 0.43, 0). Here k is in the reciprocal axes of the conventional cell."]}, "run_times": {"relaxation_and_ground_state": ["The learned potential PET-MAD, first guess at the structure, which DFT may not use (26 atoms): 11 s on 4 vCPUs (AMD EPYC).", "r²SCAN single point, 2 runs (26 atoms): 11 s (25 k-points, spin-polarised) and 28 s (100 k-points) on 16 vCPUs (Intel Xeon).", "r²SCAN single point (26 atoms, 16 k-points): 28 s on 4 vCPUs (Intel Xeon).", "r²SCAN relaxation (26 atoms, 25 k-points, 6 steps): 17 s on 16 vCPUs (Intel Xeon).", "r²SCAN single point with band energies, 2 runs (26 atoms, 25 k-points): 21 s (bands at 54 k-points) and 30 s (bands at 64 k-points) on 16 vCPUs (Intel Xeon).", "r²SCAN+SOC single point with band energies (26 atoms, 16 k-points, bands at 13 k-points): 23 s on 16 vCPUs (Intel Xeon).", "Together these used 37 vCPU-minutes."]}}